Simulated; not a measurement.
{"formula": "TlBa2DyS5", "space_group": "Cmc2_1", "property": "band gap", "method": {"name": "HSE06, without phonons or spin–orbit coupling, but for the values that name the coupling", "program": "our DFT code", "known_error": "In our tests on six semiconductors with 4f electrons in the core, HSE06's gap was narrower than the measured one, mostly an edge of absorption, by 0.35 eV on average and by up to 0.6."}, "notes": ["Real 4f levels can lie within the gap, and absorb light below it.", "The remaining notes are on the crystal's structure and ground state.", "Dy is calculated as trivalent, with its 4f electrons held in the core, so their moment and levels are left out. Its PAW file is pslibrary's, regenerated with an added f projector that was set by agreement with VASP.", "The ground state's values with spin–orbit coupling are our DFT code's without it, plus the changes that VASP finds in r²SCAN, since our DFT code can't add it with our PAW files that hold 4f electrons in the core."], "structure": {"cell": {"a": 4.124, "b": 17.976, "c": 12.899}, "sites": [["Tl", "4a", 0, 0.0386, 0], ["Ba", "4a", 0, 0.3626, 0.1359], ["Ba", "4a", 0, 0.3828, 0.7606], ["Dy", "4a", 0, 0.2883, 0.432], ["S", "4a", 0, 0.0072, 0.6786], ["S", "4a", 0, 0.1417, 0.4455], ["S", "4a", 0, 0.1854, 0.0742], ["S", "4a", 0, 0.21, 0.7939], ["S", "4a", 0, 0.4475, 0.3865]], "relaxed_in": "r²SCAN+rVV10", "starting_structure": "a calculated one from the Alexandria database"}, "values": {"band_gap_eV": 1.69, "gap_type": "direct", "valence_top_at": "Γ", "conduction_bottom_at": "Γ", "least_direct_gap_eV": 1.69, "band_gap_with_spin_orbit_eV": 1.66, "least_direct_gap_with_spin_orbit_eV": 1.66}, "ground_state": {"method": "r²SCAN+rVV10", "program": "our DFT code", "energy_above_hull_meV_per_atom": 0, "band_gap_eV": 1.12, "band_gap_with_spin_orbit_eV": 1.09, "magnetic_order_without_4f_moments": "none"}, "notes_on_the_results": {"notes": ["The gap with spin–orbit coupling is HSE06's, less the 0.03 eV that the coupling takes from the gap in VASP's r²SCAN on this structure. That is only an estimate. The least direct gap with it is estimated in the same way. The coupling can't be added in our DFT code, since our PAW files with 4f electrons in the core are only scalar-relativistic."]}, "run_times": {"this_property": ["Our DFT code, HSE06 single point with band energies (18 atoms, 60 k-points, bands at 2 k-points): 3.2 min on 32 vCPUs (AMD EPYC)."]}}